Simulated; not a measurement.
{"material": "amorphous Si₇₉B₁₃Mg₈ oxynitride with 59% N", "family": "silicate glasses and oxynitrides", "design": {"base": "Si", "second": "B", "second_percent": 13, "third": "Mg", "third_percent": 8, "fourth": null, "fourth_percent": 0, "nitrogen": 59}, "nominal_atomic_percent": {"B": 5.34, "Mg": 3.29, "N": 34.74, "O": 24.14, "Si": 32.48}, "method": "One cell of this glass, which learned potentials quenched from the melt and DFT then relaxed. One cell's values scatter about the glass's. Springs kept the hot anions from pairing. So fast a quench leaves more disorder than a real glass has, and the composition may really crystallise or unmix. VASP then calculated the cells in r²SCAN+rVV10 at one k-point, without spin. A cell counts as relaxed if no force is over 0.15 eV/Å. A learned potential proposes how the ions follow a strain or a field, and directions in which it slides are pinned. That can leave one cell's modulus a fifth too high. The moduli are Voigt's averages, an upper bound. Neighbours are counted within 1.32 times the cation's usual distance to its three nearest anions, and their means are over the cations. The mean bond length averages each kind of bond's median. The formation energy is from the elements' crystals and molecules, whose runs had their own cutoff and k-meshes, with no correction. The electrons' responses are plain r²SCAN's. The spectrum is of independent electrons on a finer mesh, with the empty bands raised by HSE06's shift. Tauc's line is fitted where α is 30,000 to 200,000 per cm, and no gap is given where it ends well below the cells' lowest transitions. The index is at 633 nm, from ε∞ in a finite field, with that spectrum's dispersion.", "check_against_measurements": {"summary": "Against measurements on dense films and bulk glasses of oxides and oxynitrides, this method's mean error, and its root-mean-square error in a change, were: density 1% low and 5% (45 cases); Young's modulus 18% low and 21% (29 cases); index 1% high and 3% (34 cases); dielectric constant κ 3% low and 37% (76 cases); Tauc gap 13% low and 23% (31 cases, and 1 with no value). Over amorphous materials of all sorts, they were 1% high and 2% for 50 bond lengths, and 1% high and 13% for 53 coordination numbers. No formation energy or thermal conductivity was compared.", "properties": {"density": {"bar": "met", "least_change_taken_as_resolved": "12%"}, "Young's modulus": {"bar": "missed, with an error in a change of 21% (23% among films), against a bar of 11% and 64% for predicting no change", "least_change_taken_as_resolved": "26%"}, "refractive index": {"bar": "missed, with an error in a change of 4.1% among films, against a bar of 3.5% and 19% for predicting no change", "least_change_taken_as_resolved": "7%"}, "dielectric constant κ": {"bar": "missed, with an error in a change of 37% (45% among films), against a bar of 15% and 90% for predicting no change", "least_change_taken_as_resolved": "57%"}, "Tauc gap": {"bar": "missed, with an error in a change of 23%, against a bar of 9% and 39% for predicting no change", "least_change_taken_as_resolved": "26%"}, "mean bond length": {"bar": "missed, with an error in a change of 2.7% among films, against a bar of 2% and 22% for predicting no change", "least_change_taken_as_resolved": "4%"}, "mean coordination number": {"bar": "missed, with an error in a change of 13% (15% among films), against a bar of 10% and 69% for predicting no change", "least_change_taken_as_resolved": "17%"}}}, "caution": "Some of these results are doubtful; see the notes after them.", "atoms_in_the_cell": {"B": 6, "Mg": 4, "N": 36, "O": 25, "Si": 33}, "density_g_per_cm3": 2.667, "youngs_modulus_gpa": 136.163, "mean_coordination": 3.86, "mean_bond_length_angstrom": 1.716, "formation_energy_ev_per_atom": -1.688, "static_dielectric_constant": 6.907, "refractive_index": 1.844, "tauc_gap_ev": 4.311, "bulk_modulus_gpa": 90.659, "shear_modulus_gpa": 54.479, "electronic_dielectric_constant": 3.258, "hse06_gap_between_levels_at_gamma_ev": 2.507, "failures": [], "structure_from_the_learned_potential": {"cubic_cell_side_angstrom": 10.775, "positions_angstrom": {"B": [[7.885, 1.012, 2.84], [10.37, 0.304, 6.622], [1.351, 10.186, 3.16], [2.631, 9.3, 7.258], [2.337, 5.735, 4.218], [0.119, 5.659, 5.676]], "Mg": [[0.076, 3.051, 7.509], [2.579, 4.736, 9.248], [2.286, 7.789, 9.954], [10.492, 7.36, 2.992]], "N": [[10.703, 5.148, 6.998], [9.323, 6.007, 9.671], [10.222, 9.927, 5.726], [6.903, 6.932, 0.587], [1.025, 5.133, 4.599], [1.092, 6.212, 9.35], [6.391, 5.571, 9.052], [0.316, 10.502, 7.84], [3.772, 4.614, 7.522], [0.391, 6.195, 1.307], [8.957, 0.697, 3.854], [2.366, 2.652, 8.414], [8.484, 10.022, 8.586], [7.276, 0.018, 2.094], [5.772, 4.479, 5.375], [3.115, 4.849, 0.563], [4.654, 7.778, 9.518], [5.799, 9.708, 10.644], [10.055, 7.871, 7.78], [1.849, 3.832, 2.465], [1.331, 1.363, 10.667], [8.553, 3.462, 4.825], [2.539, 6.483, 2.943], [7.466, 2.495, 2.626], [5.224, 2.985, 8.971], [7.236, 7.806, 8.763], [4.631, 3.419, 2.889], [6.984, 1.082, 9.749], [3.949, 0.587, 9.645], [9.91, 1.595, 6.482], [3.595, 5.485, 4.85], [8.756, 8.326, 3.768], [9.803, 1.75, 9.188], [5.561, 10.147, 7.952], [5.417, 6.071, 2.923], [5.264, 1.737, 0.911]], "O": [[3.209, 10.302, 6.596], [0.273, 3.932, 10.418], [2.033, 9.315, 0.287], [7.763, 3.53, 9.818], [9.31, 2.159, 0.71], [2.923, 9.159, 8.583], [0.309, 2.428, 4.416], [1.728, 8.437, 6.69], [4.286, 8.353, 3.956], [6.238, 4.314, 1.036], [10.382, 10.199, 10.572], [10.035, 3.916, 2.678], [7.877, 5.968, 5.529], [4.559, 10.422, 2.364], [7.929, 5.272, 2.676], [5.037, 10.646, 5.014], [4.494, 1.788, 6.728], [0.274, 9.329, 3.373], [7.954, 8.379, 6.273], [7.414, 3.815, 7.286], [10.239, 6.816, 5.168], [1.166, 0.243, 2.099], [5.104, 6.833, 6.878], [2.48, 10.201, 3.916], [4.384, 7.866, 1.358]], "Si": [[10.753, 5.606, 10.566], [8.485, 3.796, 3.126], [9.965, 0.004, 9.076], [4.909, 4.787, 3.954], [5.347, 1.663, 9.988], [2.502, 1.428, 9.496], [4.526, 5.382, 6.288], [7.68, 6.469, 9.823], [5.543, 7.979, 0.23], [8.34, 2.062, 10.1], [0.224, 9.009, 6.927], [1.869, 5.476, 1.68], [4.104, 9.961, 3.841], [10.501, 6.287, 8.263], [4.14, 7.204, 2.832], [0.609, 3.777, 3.607], [10.68, 2.365, 10.586], [6.633, 5.718, 1.782], [6.633, 3.958, 8.72], [3.962, 2.974, 7.747], [3.357, 3.676, 1.78], [9.534, 9.804, 4.131], [5.713, 6.99, 8.372], [4.707, 0.177, 6.59], [5.816, 0.056, 1.407], [7.449, 4.403, 5.764], [6.897, 10.278, 9.135], [4.421, 9.659, 9.239], [1.05, 10.513, 0.557], [8.449, 8.491, 7.799], [8.606, 7.375, 5.141], [6.008, 2.927, 1.883], [9.534, 1.987, 4.914]]}}, "structure_relaxed_by_dft": {"cubic_cell_side_angstrom": 10.746, "positions_angstrom": {"B": [[7.869, 1.002, 2.82], [10.363, 0.303, 6.584], [1.355, 10.166, 3.161], [2.618, 9.273, 7.229], [2.324, 5.71, 4.217], [0.107, 5.634, 5.666]], "Mg": [[0.085, 3.042, 7.491], [2.576, 4.738, 9.24], [2.295, 7.766, 9.933], [10.505, 7.321, 3.008]], "N": [[10.654, 5.119, 6.98], [9.287, 6.008, 9.653], [10.208, 9.896, 5.689], [6.87, 6.93, 0.593], [1.009, 5.105, 4.586], [1.078, 6.201, 9.324], [6.381, 5.573, 9.015], [0.344, 10.462, 7.808], [3.783, 4.627, 7.523], [0.381, 6.174, 1.319], [8.933, 0.684, 3.831], [2.352, 2.66, 8.396], [8.476, 10.007, 8.547], [7.26, 0.018, 2.065], [5.764, 4.471, 5.367], [3.105, 4.856, 0.565], [4.623, 7.768, 9.502], [5.773, 9.692, 10.627], [10.017, 7.847, 7.746], [1.862, 3.809, 2.459], [1.329, 1.358, 10.646], [8.54, 3.445, 4.802], [2.522, 6.473, 2.953], [7.448, 2.483, 2.604], [5.216, 2.983, 8.947], [7.196, 7.824, 8.749], [4.623, 3.399, 2.885], [6.973, 1.069, 9.724], [3.935, 0.593, 9.608], [9.873, 1.585, 6.47], [3.577, 5.452, 4.851], [8.736, 8.288, 3.733], [9.788, 1.746, 9.154], [5.547, 10.116, 7.929], [5.393, 6.053, 2.924], [5.223, 1.735, 0.91]], "O": [[3.204, 10.273, 6.568], [0.263, 3.923, 10.398], [2.041, 9.298, 0.302], [7.752, 3.529, 9.801], [9.281, 2.134, 0.708], [2.893, 9.141, 8.563], [0.328, 2.383, 4.392], [1.732, 8.388, 6.654], [4.267, 8.331, 3.977], [6.223, 4.308, 1.029], [10.356, 10.174, 10.542], [10.017, 3.87, 2.655], [7.874, 5.941, 5.514], [4.542, 10.388, 2.366], [7.914, 5.258, 2.665], [5.046, 10.637, 4.999], [4.468, 1.796, 6.709], [0.29, 9.284, 3.352], [7.915, 8.357, 6.244], [7.416, 3.806, 7.274], [10.219, 6.813, 5.164], [1.146, 0.261, 2.11], [5.086, 6.852, 6.85], [2.477, 10.201, 3.923], [4.346, 7.845, 1.368]], "Si": [[10.718, 5.6, 10.547], [8.467, 3.778, 3.104], [9.956, 0.005, 9.038], [4.888, 4.758, 3.948], [5.336, 1.658, 9.956], [2.486, 1.421, 9.461], [4.518, 5.387, 6.274], [7.65, 6.475, 9.807], [5.505, 7.97, 0.247], [8.319, 2.053, 10.063], [0.229, 8.969, 6.888], [1.864, 5.462, 1.687], [4.097, 9.939, 3.85], [10.464, 6.269, 8.236], [4.118, 7.184, 2.847], [0.62, 3.741, 3.591], [10.652, 2.355, 10.56], [6.607, 5.714, 1.784], [6.621, 3.958, 8.7], [3.948, 2.983, 7.732], [3.361, 3.637, 1.748], [9.509, 9.763, 4.096], [5.678, 6.985, 8.352], [4.702, 0.186, 6.575], [5.787, 0.051, 1.404], [7.438, 4.378, 5.746], [6.884, 10.23, 9.111], [4.396, 9.641, 9.214], [1.045, 10.491, 0.569], [8.418, 8.478, 7.767], [8.576, 7.353, 5.113], [5.988, 2.921, 1.882], [9.521, 1.965, 4.897]]}}, "notes_on_the_results": {"known_limit": "Over the 6 cells of amorphous Si₇₉B₁₃Mg₈ oxynitride with 59% N, 5 of the 32 B atoms have only two neighbours. The learned potential's fast quench often leaves such atoms, so boron's coordination here, and the properties that depend on it, needn't be a real glass's. "}, "run_times": ["melt and quench on the learned potential PET-MAD-S 1.6 (with VASP's single points, to correct its pressure), 6 runs (99 to 104 atoms): 5,242 to 5,944 s each on 4 vCPUs (AMD EPYC).", "r²SCAN+rVV10 relaxation in VASP, 6 runs (99 to 104 atoms): 220 to 457 s each on 16 vCPUs (AMD EPYC, Intel Xeon).", "r²SCAN response to a field in VASP, 4 runs (100 to 104 atoms): 680 to 1,444 s each on 16 vCPUs (AMD EPYC, Intel Xeon).", "r²SCAN+rVV10 force constants in VASP, 4 runs (100 to 104 atoms): 413 to 630 s each on 16 vCPUs (AMD EPYC, Intel Xeon).", "r²SCAN+rVV10 elastic constants in VASP, 6 runs (99 to 104 atoms): 578 to 929 s each on 16 vCPUs (AMD EPYC, Intel Xeon).", "HSE06 levels in VASP, 4 runs (100 to 104 atoms): 111 to 143 s each on 16 vCPUs (AMD EPYC).", "r²SCAN optical spectrum in VASP, 4 runs (100 to 104 atoms): 490 to 582 s each on 16 vCPUs (AMD EPYC)."]}